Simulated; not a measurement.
{"formula": "BiMn2O5", "space_group": "Pbam", "property": "Bader charges", "method": {"name": "r²SCAN+U (U = 1.7 eV on Mn), with Bader's analysis of the density", "program": "our DFT code", "known_error": "In our tests on over 100 crystals, our DFT code's and VASP's mean charges of an element differed by 0.01 e in the median, and by about 0.3 e at most, in perchlorates, where our DFT code's match a calculation with all the electrons."}, "notes": ["Sites are numbered by element in the order of the structure's list, and are given only where an element's atoms differ by 0.05 e or more.", "A Bader charge is not an oxidation state: in a salt it's usually smaller, and in an alloy it also counts how the atoms share the space.", "Our own script averages the atoms' charges, and gives any maximum of the density on a bond between two like atoms of a non-metal or metalloid to those atoms.", "The values leave out spin–orbit coupling.", "The remaining notes are on the crystal's structure and ground state.", "In our tests on oxides, the gap in r²SCAN with a U missed measured ones by 0.5 eV on average, and was about as often too wide as too narrow.", "r²SCAN+U can choose the wrong magnetic order, or give one to a crystal that really has none."], "caution": "The crystal's structure or ground state is in some doubt; see the notes after the results.", "structure": {"cell": {"a": 7.562, "b": 8.555, "c": 5.785}, "sites": [["Bi", "4g", 0.158, 0.3348, 0], ["Mn", "4e", 0, 0, 0.259], ["Mn", "4h", 0.0927, 0.6503, 0.5], ["O", "4f", 0, 0.5, 0.2859], ["O", "4g", 0.1543, 0.0561, 0], ["O", "4h", 0.1448, 0.0727, 0.5], ["O", "8i", 0.1128, 0.8004, 0.2531]], "relaxed_in": "r²SCAN+U (U = 1.7 eV on Mn)", "starting_structure": "a measured one from the Crystallography Open Database"}, "values": {"mean_charges_e": {"Bi": 2.04, "Mn": 1.91, "O": -1.17}, "charges_of_unlike_sites_e": {"Mn1": 1.99, "Mn2": 1.82, "O1": -1.2, "O2": -1.18, "O3": -1.11, "O4": -1.19}, "mean_basin_volumes_Å3": {"Bi": 16.5, "Mn": 7.9, "O": 12.3}}, "ground_state": {"method": "r²SCAN+U", "program": "our DFT code", "energy_above_hull_meV_per_atom": 0, "magnetic_order": "antiferromagnetic"}, "notes_on_the_results": {"notes": ["The remaining notes are on the crystal's structure and ground state.", "An atom of Mn has a shortest bond of 1.88 Å, against 1.73 in the starting structure. So it may have ended in a higher spin state than the real crystal's, and then the structure, moments and gap aren't the real one's."]}, "run_times": {"this_property": ["Our DFT code, r²SCAN+U single point with Bader charges (64 atoms, 60 k-points, spin-polarised): 3.2 min on 16 vCPUs (AMD EPYC)."]}}